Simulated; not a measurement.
{"film": "amorphous CaMgSi₂O₆", "guest": "Cs", "charge": "+1", "method": "Plane-wave PAW DFT in our DFT code, at Γ, in fixed periodic cells with one added atom of the guest. Many starts were proposed by a learned potential, and r²SCAN found every structure here, with a cutoff of 330 eV, coarse grids and a held total spin. Energies are single points at those structures, with a free spin and the program's search for lower electronic states, in r²SCAN, r²SCAN+rVV10 and PBEsol at 570 eV, and in HSE06 and DD-PBE0 at 510 eV. (The cutoffs are smooth, and the program's warnings quote their upper ends, 10% higher.) Another method may prefer another site, spin or path than r²SCAN's. DD-PBE0 is PBE0 with 1/ε∞ of exact exchange, here 0.38. A full shell with a wide gap was tested for a magnetic state only in r²SCAN. There is no spin–orbit coupling, and no thermal or zero-point term. A cell's highest filled and lowest empty Kohn–Sham levels are given where they lie at the guest, shifted for its images, which can put them outside the gap.", "cells": "The film is modelled by 6 periodic cells, with no surface, which were chosen from 8 for a low energy, a wide gap and few dangling bonds. First the learned potential PET-MAD-S 1.6 quenched them from the melt at a median rate of about 70 K/ps, with springs to keep hot anions from pairing. r²SCAN, in an earlier build of our DFT code, then aged each by keeping whichever of over 100 local disturbances lowered it, and r²SCAN+rVV10 relaxed it to zero stress. This record uses 2 of them.", "check_against_measurements": "This film and charge haven't been checked. In the method's main check, which it missed, singly charged ions' barriers in SiO₂ and As₂Se₃ were about a quarter too low. Six looser comparisons were from 56% too low to 31% too high, and four disputed or doubtful measurements were missed by factors of 2 to 9.", "known_errors": "Cells' barriers scatter by a median 21% of their mean. A missed chain leaves a barrier too high, and a missed site too low. Searched twice as hard from another seed, 11 barriers under 2.8 eV moved by a mean of 7% (37% at worst). Higher ones are usually too high: 11 moved by a mean of 12% (39% at worst), mostly downwards. The RPA, at r²SCAN's structures, differed from 113 full shells' barriers by a mean of 4%, and VASP's r²SCAN from 14 barriers by 1%. In cells four times as large, 9 barriers at charge +1 moved by a mean of 1.4%, and 3 other saddles weren't found again. Real films have rarer and deeper traps, and other defects, than a few small cells do.", "film_alone": {"atoms_in_a_cell": {"Ca": 11, "Mg": 11, "O": 66, "Si": 22}, "density_g_per_cm3": 2.88, "r²SCAN_permittivity_at_Γ_as_a_median_of_three_cells": {"static": 7.91, "optical": 2.63}, "gap_at_Γ_eV": {"r²SCAN": 4.8, "r²SCAN+rVV10": 4.7, "PBEsol": 4.13, "HSE06": 5.9, "DD-PBE0": 7.95}}, "definitions": "A cell's barrier is the highest top on the lowest chain of hops found that takes the guest from its lowest site to a site at least 10 Å away, and counts from the lowest site. The search, in r²SCAN, pulled the guest from the low sites in many directions, ran elastic bands between some of them, converged the saddles that mattered, and relaxed to both sides of each. The other methods were run only at the first site and r²SCAN's one or two highest tops, so they can miss their own highest. It's that atom's own barrier, with no field and no other defect. The charge is the whole cell's, and the barrier has no correction for its images. The film's strain energy is that of its atoms as they stand, with the guest taken away, over the untouched film. Its lasting change compares the last site with the first, each emptied and relaxed. Two of the film's atoms count as bonded up to 0.33 Å over their covalent radii's sum, unless both are Si, Ge, B or P and they share two or more N, O or C neighbours. A bond is listed as broken or made only if their distance also changes by over 0.5 Å, and a metal's contacts with metals, Si or Ge aren't listed.", "this_charge's_mean_energy_over_the_stablest_at_mid-gap_eV": {"r²SCAN": 0.0, "HSE06": 0.0}, "mean_barrier_eV": {"r²SCAN": 3.89, "r²SCAN+rVV10": 3.9, "PBEsol": 3.53, "HSE06": 3.81, "DD-PBE0": 3.82}, "methods_spread_percent_of_r²SCAN's": 10, "methods_agree_on_the_cells'_order": true, "rates": {"about": "log₁₀ of the rate a second of such a move, from each method's mean barrier, with an assumed prefactor of 10¹³ a second, no field, and the film and the charge unchanged. An error of 0.2 eV is 1.5 powers of ten at 400 °C.", "100 °C": {"r²SCAN": -39.5, "r²SCAN+rVV10": -39.7, "PBEsol": -34.7, "HSE06": -38.5, "DD-PBE0": -38.6, "r²SCAN's_slowest_and_fastest_cells": [-42.3, -36.8]}, "400 °C": {"r²SCAN": -16.1, "r²SCAN+rVV10": -16.2, "PBEsol": -13.4, "HSE06": -15.5, "DD-PBE0": -15.6, "r²SCAN's_slowest_and_fastest_cells": [-17.6, -14.6]}}, "by_cell": {"cell 1": {"search": "6 paths that a learned potential proposed, 206 pulls and 5 bands met 106 sites and 28 converged saddles, in 10,627 force calls, of which the last 4,706 gained little or nothing.", "barrier_eV": {"r²SCAN": 3.69, "r²SCAN+rVV10": 3.7, "PBEsol": 3.36, "HSE06": 3.55, "DD-PBE0": 3.6}, "r²SCAN": {"lowest_site": {"film's_bonds_changed": {"broken": {"Ca–O": 5, "Mg–O": 1}, "made": {"Ca–O": 4, "Mg–O": 1}}, "neighbours_Å": "O 2.87, O 2.91, O 2.93, O 2.99, O 3.09, O 3.34, O 3.35, O 3.44, O 3.54, O 3.56", "guest's_Bader_charge_e": 0.87, "cell's_moment_μB": 0, "film's_strain_energy_eV": 1.88, "atoms_within_3.6_Å_of_the_guest_xyz": "O -1.82 2.06 -0.81; O 2.39 -1.12 1.21; O -1.66 -0.64 -2.32; O 1.82 0.31 -2.35; O -2.20 -1.80 1.23; O 1.42 -2.77 -1.22; O 0.85 2.77 -1.68; O -0.91 -0.63 3.26; Mg 1.78 -2.90 0.60; O 3.34 1.13 0.21; O -1.75 2.48 1.87"}, "highest_top": {"distance_from_the_lowest_site_Å": 6.4, "film's_bonds_changed_since_then": {"broken": {"Ca–O": 14, "Mg–O": 1}, "made": {"Ca–O": 11, "Mg–O": 2}}, "neighbours_Å": "O 2.75, O 2.76, O 2.77, O 2.78, O 3.00, O 3.08, O 3.12, Ca 3.20, O 3.44, O 3.66", "guest's_Bader_charge_e": 0.87, "cell's_moment_μB": 0, "film's_strain_energy_eV": 4.46, "atoms_within_3.6_Å_of_the_guest_xyz": "O 0.47 1.09 -2.48; O -0.64 -2.57 -0.78; O -1.75 0.80 2.00; O 2.05 1.55 1.08; O 1.16 -0.42 2.74; O -2.87 1.09 -0.21; O 1.72 -1.33 -2.24; Ca 0.37 -2.98 1.11; Si 1.81 1.06 2.65; Si 1.15 -0.15 -3.19; O -2.50 -0.49 -2.31; Mg -0.65 0.17 3.43"}, "hops": [{"top_eV": 3.15, "neighbours_at_the_top_Å": "O 2.73, O 2.91, O 2.91, O 2.96, O 2.97, O 3.01, O 3.23, O 3.39, O 3.42", "next_site_eV": 0.82, "neighbours_there_Å": "O 2.81, O 2.88, O 2.91, O 3.05, O 3.09, O 3.09, O 3.12, O 3.27, O 3.67", "guest_moves_Å": 4.5, "film's_largest_move_Å": 4.0, "lesser_sites_passed": 1}, {"top_eV": 2.87, "neighbours_at_the_top_Å": "O 2.59, O 2.79, O 2.80, O 2.81, O 2.90, O 3.06, O 3.11, Mg 3.15, O 3.24, O 3.26", "next_site_eV": 1.1, "neighbours_there_Å": "O 2.69, O 2.83, O 3.00, O 3.12, O 3.19, O 3.19, O 3.33, O 3.40", "guest_moves_Å": 5.0, "film's_largest_move_Å": 3.4, "lesser_sites_passed": 4}, {"top_eV": 2.18, "neighbours_at_the_top_Å": "O 2.75, O 2.84, O 2.84, O 2.89, O 2.92, O 2.98, O 3.02, O 3.31", "next_site_eV": 0.66, "neighbours_there_Å": "O 2.74, O 2.77, O 2.82, O 2.95, O 2.97, O 3.02, O 3.12, O 3.17, O 3.28, O 3.53, O 3.64", "guest_moves_Å": 1.2, "film's_largest_move_Å": 3.6, "lesser_sites_passed": 2}, {"top_eV": 1.93, "neighbours_at_the_top_Å": "O 2.76, O 2.76, O 2.85, O 2.97, O 3.00, O 3.08, O 3.15, O 3.31, O 3.33", "next_site_eV": 0.44, "neighbours_there_Å": "O 2.71, O 2.81, O 2.86, O 2.90, O 3.04, O 3.09, O 3.21, O 3.27, O 3.51, O 3.58", "guest_moves_Å": 4.2, "film's_largest_move_Å": 2.9, "lesser_sites_passed": 2}, {"top_eV": 3.69, "neighbours_at_the_top_Å": "O 2.75, O 2.76, O 2.77, O 2.78, O 3.00, O 3.08, O 3.12, Ca 3.20, O 3.44, O 3.66", "next_site_eV": 0.77, "neighbours_there_Å": "O 2.68, O 2.77, O 2.87, O 2.87, O 2.98, O 2.99, O 3.14, O 3.22, O 3.34, Ca 3.40, O 3.47", "guest_moves_Å": 3.7, "film's_largest_move_Å": 4.1, "lesser_sites_passed": 1}, {"top_eV": 2.6, "neighbours_at_the_top_Å": "O 2.62, O 2.67, O 2.89, O 2.98, Ca 3.14, O 3.21, O 3.28, O 3.36, O 3.51", "next_site_eV": 1.26, "neighbours_there_Å": "O 2.82, O 2.88, O 2.90, O 2.99, O 3.08, O 3.15, O 3.23, O 3.49", "guest_moves_Å": 3.4, "film's_largest_move_Å": 3.1, "lesser_sites_passed": 1}], "film's_bonds_changed_at_the_end": {"broken": {"Ca–O": 22, "Mg–O": 1}, "made": {"Ca–O": 18, "Mg–O": 5}}, "lasting_change_in_the_film_eV": 0.74}}, "cell 2": {"search": "4 paths that a learned potential proposed, 316 pulls (14 of them drawing together atoms of the film that had lost a bond) and 8 bands met 108 sites and 29 converged saddles, in 15,544 force calls, of which the last 7,471 gained little or nothing.", "barrier_eV": {"r²SCAN": 4.09, "r²SCAN+rVV10": 4.1, "PBEsol": 3.69, "HSE06": 4.07, "DD-PBE0": 4.05}, "r²SCAN": {"lowest_site": {"film's_bonds_changed": {"broken": {"Ca–O": 6, "Mg–O": 4, "Si–O": 2}, "made": {"Ca–O": 9, "Mg–O": 7, "Si–O": 1}}, "neighbours_Å": "O 2.79, O 2.86, O 2.90, O 2.98, O 2.99, O 3.08, O 3.12, O 3.27, O 3.32, O 3.34, O 3.46", "guest's_Bader_charge_e": 0.87, "cell's_moment_μB": 0, "film's_strain_energy_eV": 1.49, "atoms_within_3.6_Å_of_the_guest_xyz": "O 2.30 1.59 0.05; O 1.57 -1.95 -1.39; O -0.50 -1.52 2.42; O -2.75 0.44 1.06; O 0.55 1.42 2.58; O -1.72 -0.80 -2.42; O 0.29 3.04 -0.63; O 0.28 0.82 -3.16; O -2.04 1.69 -2.00; Si -1.30 0.64 -2.99; O 0.18 -3.30 0.50; O -1.63 2.84 1.11; Mg -2.36 -0.87 2.42"}, "highest_top": {"distance_from_the_lowest_site_Å": 2.1, "film's_bonds_changed_since_then": {"broken": {"Ca–O": 3, "Mg–O": 1}, "made": {"Ca–O": 3, "Mg–O": 2}}, "neighbours_Å": "O 2.67, O 2.75, O 2.81, O 2.85, Ca 2.96, O 2.96, O 2.98, O 3.04, Ca 3.07, O 3.15, O 3.31, O 3.43", "guest's_Bader_charge_e": 0.82, "cell's_moment_μB": 0, "film's_strain_energy_eV": 3.27, "atoms_within_3.6_Å_of_the_guest_xyz": "O -0.28 -1.14 -2.39; O 2.63 0.68 -0.45; O 0.61 2.41 -1.31; O 0.10 -2.35 1.63; Ca -1.39 2.61 -0.07; O -1.85 1.53 1.74; O -2.18 -1.23 1.62; O -1.36 -2.67 -0.51; Ca -0.47 -0.27 3.03; Si -0.15 -2.55 -1.72; O 1.24 -2.74 -0.94; Si 2.15 1.69 -1.60; Si -1.46 -2.58 1.14; O 2.61 -1.74 1.05; Mg 2.82 -1.48 -0.93; O 1.71 0.37 2.95"}, "hops": [{"top_eV": 4.09, "neighbours_at_the_top_Å": "O 2.67, O 2.75, O 2.81, O 2.85, Ca 2.96, O 2.96, O 2.98, O 3.04, Ca 3.07, O 3.15, O 3.31, O 3.43", "next_site_eV": 0.23, "neighbours_there_Å": "O 2.80, O 2.83, O 2.88, O 2.90, O 2.91, O 2.92, O 3.23, O 3.41", "guest_moves_Å": 4.3, "film's_largest_move_Å": 4.3, "lesser_sites_passed": 1}, {"top_eV": 2.98, "top_is": "the highest point of a pull or a band, as no saddle converged", "neighbours_at_the_top_Å": "O 2.70, O 2.71, O 2.76, O 2.85, O 2.87, O 2.90, Si 2.91, Mg 2.93, O 2.93, O 3.08, O 3.19, O 3.35, O 3.37", "next_site_eV": 2.5, "neighbours_there_Å": "O 2.74, O 2.79, O 2.80, O 2.83, O 2.86, Mg 2.92, O 3.04, O 3.09, O 3.10, O 3.20, O 3.35", "guest_moves_Å": 5.1, "film's_largest_move_Å": 1.4, "lesser_sites_passed": 3}, {"top_eV": 2.7, "neighbours_at_the_top_Å": "O 2.71, O 2.78, O 2.78, O 2.79, O 2.82, Mg 2.97, O 3.07, O 3.15, O 3.21, O 3.21, O 3.23, O 3.31", "next_site_eV": 2.48, "neighbours_there_Å": "O 2.72, O 2.74, O 2.80, O 2.80, O 2.85, Mg 2.95, O 3.08, O 3.15, O 3.15, O 3.17, O 3.19, O 3.24", "guest_moves_Å": 0.3, "film's_largest_move_Å": 1.4}, {"top_eV": 3.75, "neighbours_at_the_top_Å": "O 2.63, O 2.65, O 2.70, O 2.81, O 2.91, O 3.03, Ca 3.11, O 3.37, O 3.48", "next_site_eV": 2.48, "neighbours_there_Å": "O 2.70, O 2.78, O 2.79, O 2.91, O 2.99, Ca 3.13, O 3.13, O 3.15", "guest_moves_Å": 4.4, "film's_largest_move_Å": 1.5, "lesser_sites_passed": 1}], "film's_bonds_changed_at_the_end": {"broken": {"Ca–O": 10, "Mg–O": 3}, "made": {"Ca–O": 11, "Mg–O": 4}}, "lasting_change_in_the_film_eV": -0.96}}}, "doubts": ["Some of these results are doubtful; see the notes after them."], "notes_on_the_results": {"doubts": ["In cell 1 the guest leaves the film damaged, so a lower way probably exists, which may be a collective one."]}, "run_times": ["further relaxations at one charge, in r²SCAN at the searches' cutoff, in our DFT code, 2 runs (111 atoms): 64 to 78 s each on one H100.", "a stretch of the search for hops, in r²SCAN at the searches' cutoff, in our DFT code, 4 runs (111 atoms): 332 to 1,137 s each on one H100.", "searches for saddles and their ends with a learned potential, and not DFT, 4 runs (111 atoms): 253 to 447 s each on one shared H100.", "saddles from proposed paths, in r²SCAN at the searches' cutoff, in our DFT code, 2 runs (111 atoms): 133 to 190 s each on one H100.", "single points in r²SCAN, with the search for lower states, in our DFT code, 8 runs (110 to 111 atoms): 109 to 466 s each on 8 vCPUs (AMD EPYC 9755).", "single points in r²SCAN, then r²SCAN+rVV10, then PBEsol, with the search for lower states, in our DFT code, 4 runs (111 atoms): 90 to 115 s each on 8 vCPUs (AMD EPYC 9755).", "single points in HSE06, then DD-PBE0, with the search for lower states, in our DFT code, 4 runs (111 atoms): 15 to 22 s each on one H100.", "relaxations of the film with the guest taken out, in r²SCAN at the searches' cutoff, in our DFT code, 2 runs (110 atoms): 355 to 496 s each on 4 vCPUs (AMD EPYC 9755)."]}